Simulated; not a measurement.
{"formula": "BaFe2Se3", "space_group": "Pm", "property": "lattice thermal conductivity", "of": {"temperature_K": 600}, "method": {"name": "the phonons' Boltzmann equation with three-phonon, four-phonon and isotope scattering but none by spins, and wave-like tunnelling between branches, on forces from r²SCAN+rVV10", "program": "The DFT code, phono3py 4.13 and FourPhonon 1.3, with our own scripts for the force constants", "known_error": "In our tests near 300 K, some in PBEsol, crystals that were too anharmonic for this method or had imaginary modes came out at 0.3 to 4 times the measured value."}, "notes": ["Those differ slightly, which adds to the error of any difference between the runs, and can by itself fail a check.", "The crystal is taken as perfectly ordered, and any mixing of its elements on one kind of site, as in a solid solution, would usually lower the conductivity, and greatly if their masses differ widely.", "The forces are those of the antiferromagnetic state that was calculated, at 0 K. Heat that the spins carry is left out, and so is their scattering of phonons. That scattering would lower the lattice's part, above all where the spins are disordered. In our test at 300 K, MnF₂, MnO and MnTe, and NiO and Fe₂O₃ with a U, came out at 0.7 to 1.4 times their measured conductivities, but Cr₂O₃ at 3.4 times.", "An element's sites are numbered in the order in which the structure lists them.", "Wavevectors q are in the reciprocal axes of the conventional cell.", "The remaining notes are on the crystal's structure and ground state.", "r²SCAN's large moments can open a gap in a chalcogenide or pnictide of Fe, Co or Ni that is really a metal, as FeSe is, though a real gap may also be over twice as wide.", "r²SCAN+rVV10 can choose the wrong magnetic order, or give one to a crystal that really has none."], "caution": "Some of these results are doubtful; see the notes after them.", "structure": {"cell": {"a": 7.526, "b": 5.403, "c": 7.591, "beta": 106.54}, "sites": [["Ba", "1a", 0, 0, 0], ["Ba", "1b", 0.3607, 0.5, 0.6459], ["Fe", "2c", 0.5244, 0.234, 0.2003], ["Fe", "2c", 0.8362, 0.2366, 0.457], ["Se", "1a", 0.102, 0, 0.4536], ["Se", "1a", 0.4504, 0, 0.9199], ["Se", "1a", 0.5674, 0, 0.4957], ["Se", "1b", 0.2673, 0.5, 0.1927], ["Se", "1b", 0.7815, 0.5, 0.1848], ["Se", "1b", 0.912, 0.5, 0.7267]], "relaxed_in": "r²SCAN+rVV10", "starting_structure": "a calculated one from the Materials Project"}, "values": {"conductivity_W_per_m_K": null}, "ground_state": {"method": "r²SCAN+rVV10", "program": "dft", "energy_above_hull_meV_per_atom": 0, "magnetic_order": "antiferromagnetic"}, "notes_on_the_results": {"notes": ["The conductivity isn't settled, since in displacements as large as thermal motion's at 600 K the cubic forces are 30.4% of the harmonic ones, and we trust force constants of the lattice at rest only up to 30%. The fitted force constants give no imaginary phonon.", "Its phonons' widths are on average 14.4% of their frequencies, where we trust this perturbation theory only up to 8%. Without four-phonon scattering, whose calculated rates are unsure once they are so high, the mean width would be 7.7%. The solution itself came to 0.35 W/(m K), as a mean over directions. That and the figures below may be far off, and count as no values. In our tests, crystals that were too anharmonic mostly came out at 0.4 to 0.9 times their measured conductivities, but CuI at 4 times. The force constants were fitted to the forces in 70 randomly displaced supercells, with Born charges found by perturbation theory with PBEsol+U, on the crystal as relaxed in that, with a U of 3.5 eV on Fe.", "By direction, the solution came to 0.23 W/(m K) along a, 0.53 along b and 0.26 along c, and its principal values are 0.21, 0.30 and 0.53. The lowest lies 27° from a.", "The heat capacity is 1.66 MJ/(m³ K). In displacements as large as classical thermal motion's, the cubic forces are 30% of the harmonic ones. The strongest bonds set that figure, which says little of a loosely held atom. Over all the modes, most of which carry little heat, the phonons' widths are on average 14.4% of their frequencies, and would be 7.7% without four-phonon scattering. Four-phonon collisions make 31% of the scattering of those that carry the heat.", "Half of the heat is carried by phonons below 50 cm⁻¹, and nine tenths below 196, in a spectrum that reaches 301. Half is carried by free paths of over 0.86 nm, in modes that hold 2.8% of the heat capacity. Half is carried by phonons that are faster than 1.2 km/s, and half by those that live longer than 0.74 ps. These medians follow whichever modes still carry the heat, so more scattering can raise them. Those figures are of the mean over directions. In the worst one, half of the heat is carried by modes that hold 0.76% of the heat capacity, and the carriers' velocities have a median component that way of 0.69 km/s, and their lifetimes a median of 0.90 ps. In the best, those are 3.5%, 1.0 km/s and 0.66 ps.", "By frequency, in steps of 25 cm⁻¹ from zero, the shares of the heat are 33, 16, 13, 10, 5, 6, 4, 4, 4 and 2%, with 3% above 250. By branch, counted from the lowest at each wavevector, the first 6 carry 10, 27, 8, 3, 3 and 4%, and the other 30 together 45%.", "These are the 8 modes with the largest shares of the heat on this mesh of 891 wavevectors, each with its number of equivalent wavevectors, its frequency, speed and lifetime, and their joint share: branch 2 at q = (0, 1/11, 0), ×2, 12 cm⁻¹, 2.1 km/s, 15 ps, 3.0%; branch 2 at q = (1/9, 0, 0), ×2, 11 cm⁻¹, 2.1 km/s, 19 ps, 2.8%; branch 2 at q = (0, 0, 1/9), ×2, 10 cm⁻¹, 2.0 km/s, 16 ps, 2.3%; branch 3 at q = (0, 1/11, 0), ×2, 23 cm⁻¹, 3.9 km/s, 3.2 ps, 2.1%; branch 2 at q = (1/9, 1/11, 0), ×4, 14 cm⁻¹, 1.8 km/s, 9.5 ps, 2.0%; branch 1 at q = (0, 1/11, 0), ×2, 10 cm⁻¹, 1.8 km/s, 11 ps, 1.6%; branch 2 at q = (1/9, 0, −1/9), ×2, 11 cm⁻¹, 1.8 km/s, 12 ps, 1.3%; branch 2 at q = (0, 1/11, 1/9), ×4, 14 cm⁻¹, 1.7 km/s, 7.0 ps, 1.3%. The modes nearest Γ also stand for the longer waves that the mesh misses, so their shares, and those of the lowest frequencies, depend on the mesh. The four-phonon rates are sampled at random, so the lifetime and share of a mode that is scattered mostly that way can be far off.", "It would be 30% higher without four-phonon scattering, the same with one isotope of each element, and the same by relaxation times, which treat every collision as resisting the flow. Tunnelling between modes gives 56% of it, or 0.19 W/(m K), which is left out of the shares of the heat above. Our own correction for the longest sound waves, which phono3py's mesh samples poorly, gives 4% of the conductivity. In grains of 100 nm, whose walls scatter every phonon, it is 0.34 W/(m K), or 97% as much. Of the heat in those grains, tunnelling aside, half is carried below 55 cm⁻¹ and nine tenths below 200, and the lowest three branches carry 42%. With the bulk crystal's tunnelling, the conductivity within such a grain is 0.22 W/(m K) along a, 0.51 along b and 0.25 along c. Tunnelling isn't calculated again for the mean values without four-phonon scattering, with one isotope of each element and in grains, but is held at 0.19 W/(m K).", "By the fitted force constants, the lowest optical mode at Γ is 28 cm⁻¹, with 80% of its kinetic energy on Se (28% on Se2 and 24% on Se6) and 11% on Ba; and the lowest mode of the waves that double the cell, at q = (0, 0, 1/2), is 16 cm⁻¹, moving the atoms mostly along a, with 70% of its kinetic energy on Se (18% on Se6 and 17% on Se2), 20% on Fe (10% on Fe2) and 11% on Ba. Under 40 cm⁻¹ the fit can be off by tens of cm⁻¹, and can hide a weak instability.", "At 600 K its phonons are strongly damped. Heat then also shifts their frequencies, which is left out, and can change the value by a third or more.", "A separate calculation of its harmonic spectrum, by frozen waves, found no imaginary mode at its own wavevectors.", "The remaining notes are on the crystal's structure and ground state.", "The crystal's relaxation began in space group Cmcm with 12 atoms in the primitive cell, and didn't keep that symmetry."]}, "run_times": {"this_property": ["Drawing of randomly displaced supercells: 2 s on 4 vCPUs (Intel Xeon).", "r²SCAN+rVV10 single point, 74 runs (spin-polarised): from 36 s (72 atoms, 4 k-points) to 3.1 min (120 atoms, 9 k-points) on 16 vCPUs (AMD EPYC), summing to 1.7 h.", "PBEsol+U single point (24 atoms, 24 k-points, spin-polarised): 39 s on 4 vCPUs (AMD EPYC).", "PBEsol+U relaxation (24 atoms, 32 k-points, spin-polarised, 12 steps): 13 min on 16 vCPUs (AMD EPYC).", "PBEsol+U single point (24 atoms, 64 k-points, spin-polarised): 68 s on 16 vCPUs (AMD EPYC).", "PBEsol+U single point with band energies, 2 runs (24 atoms, 64 k-points, spin-polarised): 2.3 min (bands at 33 k-points) and 4.6 min (bands at 88 k-points) on 16 vCPUs (AMD EPYC).", "PBEsol+U DFPT permittivity and Born charges with their ground state (24 atoms, 36 k-points, 288-point k-mesh for the field's response in a reduced basis, spin-polarised): 44 min on 32 vCPUs (Intel Xeon).", "phono3py and FourPhonon, phonon Boltzmann transport with three-phonon scattering and randomly sampled four-phonon processes, after a fit of force constants to given forces (12 atoms, 891 three-phonon q-points): 8.1 min on 16 vCPUs (AMD EPYC).", "Together these used 58 vCPU-hours."]}}